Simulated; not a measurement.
{"material": "a (100) superlattice of anatase TiO₂ and SnO₂, with 3 and 1 planes of cations in turn, stress-free", "wanted": "its energy against competing phases", "series": ["a (hkl) superlattice of anatase TiO₂ and SnO₂, with 3 and 1 planes of cations in turn, stress-free: the layers' plane changes", "a (100) superlattice of anatase TiO₂ and SnO₂, stress-free: the number of planes of each changes", "a (100) superlattice of anatase TiO₂ and another oxide, with 3 and 1 planes of cations in turn, stress-free: that oxide changes"], "method": "Plane-wave PAW DFT in VASP 6.6.1 (a patched build, r10), at 0 K and without spin, in a neutral periodic cell, Ti₁₂Sn₄O₃₂. It has a cutoff of 600 eV, mostly the GW potentials, a correction for Pulay stress, and 4 k-points, moved a quarter of a step off Γ. The learned potential PET-MAD searched for distortions from 34 shaken starts, and PBEsol relaxed its lowest 2 minima and went on from the lowest. Each functional relaxed the atoms and the lattice itself, and went on downhill wherever a vibration at Γ was unstable, alone or with a strain, whose stiffness was taken from the learned potential. So only distortions with this cell's period were tried. Each other phase has its own search and relaxations, in a cell and on a k-mesh of its own. HSE06's energies are for the r²SCAN+rVV10 structures, as PBEsol's on a fine k-mesh plus the hybrid's change from it on a coarse one.", "definitions": "A formula unit is that of the undoped host, TiO₂, with its share of any added or missing atoms. Energies have no zero-point or thermal part, and no surfaces. A cell's framework is the bonds of the cations on Ti's sites, up to 1.3 times each one's mean length. The cell counts as its phase while it keeps most of the ideal framework's bonds, gains few others, and keeps roughly its shape, so it may be tilted, distorted, or rebuilt around a dopant. Coordinations are Hoppe's effective ones. Other compounds of these elements, which weren't tried, may lie lower.", "known_errors": ["Against measurements, where the first method is judged by marks that were set beforehand.", "The enthalpy from undoped rutile to anatase, brookite and α-PbO₂-type TiO₂, in r²SCAN+rVV10, PBEsol, the LDA and HSE06: 3 changes are off by 169%, 287%, 240% and 305% of their mean size (mark 50%); the sign is right in 0, 0, 0 and 0 of 3 (mark 100%). That misses.", "No superlattice has a check against measurements.", "No energy of splitting has a check against measurements.", "In four cases, finer k-meshes moved these energies by up to 1.5 meV per formula unit (6% of that difference), and HSE06's by up to 4 meV (1% of that one).", "The learned potential slightly favours polar forms. Of the first 135 cells that were searched again from another seed, two ended lower, by 1 and 4 meV per formula unit. "], "a_formula_unit_could_split_into": {"anatase TiO₂": 0.75, "rutile SnO₂": 0.25}, "its energy over the compounds into which it could split, in meV per formula unit": {"r²SCAN+rVV10": 140.4, "PBEsol": 120.6, "LDA": 137.6, "HSE06": 114.0, "methods_agree_on_the_sign": "yes"}, "each_phase_in_r²SCAN+rVV10": {"anatase": {"space_group": "Pmma", "a_b_c_A": [3.793, 3.852, 9.786], "volume_per_formula_unit_A3": 35.74, "mean_bond_A_and_coordination": {"Ti": [1.954, 5.9], "Sn": [2.024, 5.9]}, "framework's_bonds": {"ideal": 96, "lost": 0, "new": 0}, "largest_shift_from_an_ideal_site_A": 0.12, "HSE06_gap_eV": 3.79}, "anatase TiO₂": {"space_group": "I4_1/amd", "a_b_c_A": [3.775, 3.775, 9.528], "volume_per_formula_unit_A3": 33.94, "mean_bond_A_and_coordination": {"Ti": [1.945, 6.0]}, "framework's_bonds": {"ideal": 48, "lost": 0, "new": 0}, "largest_shift_from_an_ideal_site_A": 0.0, "HSE06_gap_eV": 3.69}, "rutile SnO₂": {"space_group": "P4_2/mnm", "a_b_c_A": [4.747, 4.747, 3.201], "volume_per_formula_unit_A3": 36.07, "mean_bond_A_and_coordination": {"Sn": [2.061, 6.0]}, "framework's_bonds": {"ideal": 48, "lost": 0, "new": 0}, "largest_shift_from_an_ideal_site_A": 0.01, "HSE06_gap_eV": 2.91}}, "run_times": ["a search with the learned potential PET-MAD, 3 runs (24 to 48 atoms): 56 to 156 s each on 16 vCPUs (AMD EPYC).", "PBEsol relaxation in VASP, 3 runs (48 atoms): 261 to 1,037 s each on 32 vCPUs (AMD EPYC).", "PBEsol forces on displaced atoms in VASP, 2 runs (48 atoms): 1,522 to 2,320 s each on 32 vCPUs (AMD EPYC, Intel Xeon).", "r²SCAN+rVV10 relaxation in VASP (48 atoms): 1,496 s on 32 vCPUs (AMD EPYC).", "PBEsol permittivity and Born charges by perturbation theory in VASP, 2 runs (48 atoms): 1,742 to 4,151 s each on 32 vCPUs (AMD EPYC).", "r²SCAN+rVV10 forces on displaced atoms in VASP, 3 runs (48 atoms): 1,087 to 2,568 s each on 32 vCPUs (AMD EPYC, Intel Xeon).", "r²SCAN+rVV10 relaxation under constant forces in VASP (48 atoms): 1,546 s on 32 vCPUs (AMD EPYC).", "r²SCAN+rVV10 levels on a fine mesh in VASP (48 atoms): 1,916 s on 32 vCPUs (AMD EPYC).", "PBEsol relaxation under constant forces in VASP (48 atoms): 407 s on 32 vCPUs (AMD EPYC).", "PBEsol levels on a fine mesh in VASP, 2 runs (48 atoms): 920 to 926 s each on 32 vCPUs (AMD EPYC).", "LDA relaxation in VASP (48 atoms): 396 s on 32 vCPUs (Intel Xeon).", "LDA forces on displaced atoms in VASP, 2 runs (48 atoms): 370 to 1,123 s each on 32 vCPUs (AMD EPYC, Intel Xeon).", "LDA permittivity and Born charges by perturbation theory in VASP (48 atoms): 1,774 s on 32 vCPUs (AMD EPYC).", "LDA relaxation under constant forces in VASP (48 atoms): 335 s on 32 vCPUs (AMD EPYC).", "LDA levels on a fine mesh in VASP (48 atoms): 832 s on 32 vCPUs (AMD EPYC).", "HSE06 single point in VASP, 3 runs (24 to 48 atoms): 485 to 1,679 s each on 32 vCPUs (AMD EPYC, Intel Xeon).", "dielectric-dependent hybrid single point in VASP (48 atoms): 1,344 s on 32 vCPUs (AMD EPYC).", "PBEsol relaxation in VASP, 4 runs (24 atoms): 154 to 585 s each on 16 vCPUs (AMD EPYC, Intel Xeon).", "PBEsol forces on displaced atoms in VASP, 2 runs (24 atoms): 558 to 758 s each on 16 vCPUs (AMD EPYC).", "r²SCAN+rVV10 relaxation in VASP, 3 runs (24 atoms): 640 to 1,258 s each on 16 vCPUs (AMD EPYC, Intel Xeon).", "PBEsol permittivity and Born charges by perturbation theory in VASP, 2 runs (24 atoms): 895 to 1,533 s each on 16 vCPUs (AMD EPYC).", "r²SCAN+rVV10 forces on displaced atoms in VASP, 3 runs (24 atoms): 772 to 898 s each on 16 vCPUs (AMD EPYC, Intel Xeon).", "LDA relaxation in VASP, 2 runs (24 atoms): 190 to 320 s each on 16 vCPUs (AMD EPYC, Intel Xeon).", "LDA forces on displaced atoms in VASP, 2 runs (24 atoms): 302 to 532 s each on 16 vCPUs (AMD EPYC).", "PBEsol levels on a fine mesh in VASP, 2 runs (24 atoms): 229 to 258 s each on 16 vCPUs (AMD EPYC, Intel Xeon)."]}